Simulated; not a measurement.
{"formula": "BaMg2Si2O7", "space_group": "C2/c", "property": "dielectric response", "method": {"name": "r²SCAN perturbation theory, at 0 K", "program": "dft", "known_error": "In our tests against measurements, in r²SCAN, electronic permittivities of main-group and closed-shell compounds were typically 4% too high (65 crystals), and static ones under 20 were 4% off (85, mostly measured at room temperature)."}, "notes": ["The indices and the reflectance, at normal incidence, hold well below the gap and above the vibrations, and the polarisability is by Clausius and Mossotti's relation. A single permittivity is a mean over directions, and the single index and the reflectance follow from the mean electronic permittivity. The principal indices are listed lowest first, and the birefringence is their spread.", "Tensors have x along a and y in the plane of a and b, and a Born tensor is that of the atom at its site's listed position, with a row for each direction of the field. An element's sites are numbered in the structure's order.", "The listed frequencies are harmonic, at Γ and transverse, with each degenerate set given once. Stability away from Γ wasn't calculated.", "The remaining notes are on the crystal's structure and ground state.", "The gap in r²SCAN is typically 20 to 30% too narrow, by our tests."], "structure": {"cell": {"a": 7.245, "b": 12.688, "c": 13.755, "beta": 90.21}, "sites": [["Ba", "8f", 0.1996, 0.0179, 0.1204], ["Mg", "4e", 0, 0.2293, 0.25], ["Mg", "4e", 0, 0.7691, 0.25], ["Mg", "8f", 0.0391, 0.235, 0.5095], ["Si", "8f", 0.1762, 0.3957, 0.6207], ["Si", "8f", 0.2142, 0.3729, 0.1337], ["O", "8f", 0.0049, 0.3204, 0.8654], ["O", "8f", 0.0762, 0.2741, 0.1138], ["O", "8f", 0.0911, 0.483, 0.1204], ["O", "8f", 0.1148, 0.1158, 0.9408], ["O", "8f", 0.1704, 0.1151, 0.2957], ["O", "8f", 0.222, 0.1418, 0.7536], ["O", "8f", 0.2514, 0.1394, 0.486]], "relaxed_in": "r²SCAN", "starting_structure": "a measured one from the Crystallography Open Database"}, "values": {"static_permittivity": 9.24, "electronic_permittivity": 2.74, "ionic_permittivity": 6.5, "refractive_index": 1.66, "principal_refractive_indices": [1.645, 1.659, 1.664], "birefringence": 0.019, "reflectance_below_the_gap": 0.061, "electronic_polarisability_Å3_per_formula_unit": 13.9, "static_permittivity_tensor": [[11.3, 0, -1.01], [0, 8.64, 0], [-1.01, 0, 7.75]], "electronic_permittivity_tensor": [[2.71, 0, 0.01], [0, 2.75, 0], [0.01, 0, 2.77]], "born_charges_e": [{"site": "Ba", "mean": 2.67, "tensor": [[2.54, 0.07, 0.03], [0.01, 2.56, 0.09], [0.02, 0.09, 2.91]]}, {"site": "Mg1", "mean": 2.07, "tensor": [[2.15, 0, -0.13], [0, 2.12, 0], [-0.04, 0, 1.95]]}, {"site": "Mg2", "mean": 1.96, "tensor": [[1.93, 0, 0.03], [0, 2.02, 0], [0.12, 0, 1.94]]}, {"site": "Mg3", "mean": 1.99, "tensor": [[1.95, 0.13, 0.03], [0.06, 2.1, 0.05], [-0.07, 0.08, 1.93]]}, {"site": "Si1", "mean": 2.89, "tensor": [[2.81, 0.12, 0.07], [-0.01, 2.92, 0.08], [0.11, 0.13, 2.94]]}, {"site": "Si2", "mean": 2.93, "tensor": [[2.77, -0.01, -0.06], [-0.02, 3.15, -0.15], [-0.05, -0.15, 2.88]]}, {"site": "O1", "mean": -1.75, "tensor": [[-1.89, 0.34, 0.09], [0.36, -1.81, -0.06], [0.12, -0.05, -1.55]]}, {"site": "O2", "mean": -1.75, "tensor": [[-1.67, -0.45, -0.13], [-0.5, -1.91, -0.1], [-0.15, -0.1, -1.67]]}, {"site": "O3", "mean": -1.77, "tensor": [[-1.65, 0.21, -0.04], [0.16, -2.56, 0.08], [-0.05, 0.09, -1.11]]}, {"site": "O4", "mean": -1.83, "tensor": [[-1.94, 0.02, 0.32], [0.06, -1.61, 0.08], [0.36, 0.11, -1.95]]}, {"site": "O5", "mean": -1.82, "tensor": [[-1.85, 0.08, -0.35], [0.13, -1.54, 0], [-0.39, -0.02, -2.06]]}, {"site": "O6", "mean": -1.78, "tensor": [[-1.53, 0.02, -0.24], [0.03, -1.65, -0.03], [-0.23, -0.08, -2.17]]}, {"site": "O7", "mean": -1.79, "tensor": [[-1.58, -0.01, 0.32], [0.03, -1.72, -0.09], [0.29, -0.1, -2.09]]}], "infrared_active_frequencies_cm-1": [65, 78, 85, 100, 107, 112, 113, 118, 122, 147, 152, 158, 162, 177, 188, 201, 212, 212, 233, 236, 243, 268, 282, 287, 300, 302, 313, 329, 336, 341, 369, 380, 405, 412, 416, 422, 438, 451, 452, 463, 465, 482, 489, 496, 503, 509, 514, 540, 548, 576, 602, 617, 619, 709, 710, 863, 865, 906, 917, 918, 925, 937, 947, 953, 969, 985, 988, 991, 1039], "permittivity_that_each_adds": [0.0, 0.43, 1.51, 0.25, 0.34, 0.17, 0.46, 0.24, 0.18, 0.04, 0.18, 0.01, 0.39, 0.02, 0.08, 0.07, 0.04, 0.0, 0.09, 0.05, 0.0, 0.05, 0.0, 0.02, 0.02, 0.01, 0.1, 0.01, 0.26, 0.02, 0.06, 0.0, 0.01, 0.03, 0.0, 0.13, 0.04, 0.07, 0.08, 0.02, 0.01, 0.07, 0.0, 0.01, 0.01, 0.16, 0.02, 0.03, 0.05, 0.11, 0.0, 0.01, 0.01, 0.03, 0.0, 0.01, 0.07, 0.09, 0.0, 0.04, 0.01, 0.07, 0.05, 0.01, 0.0, 0.03, 0.01, 0.07, 0.0], "other_optical_frequencies_cm-1": [54, 66, 76, 78, 79, 87, 106, 108, 115, 139, 140, 143, 155, 155, 159, 182, 192, 200, 202, 214, 215, 242, 248, 254, 264, 295, 295, 307, 314, 319, 335, 343, 351, 364, 366, 384, 403, 406, 432, 446, 456, 463, 465, 471, 474, 492, 503, 521, 522, 531, 541, 549, 603, 604, 614, 618, 708, 709, 860, 863, 911, 918, 929, 936, 939, 944, 955, 958, 974, 975, 1027, 1041], "highest_polar_longitudinal_frequency_cm-1": 1059}, "ground_state": {"method": "r²SCAN", "program": "dft", "energy_above_hull_meV_per_atom": 3, "magnetic_order": "none"}, "notes_on_the_results": {"notes": ["Of the 6.50 that the ions add to the mean permittivity, 1.51 comes from the vibration at 85 cm⁻¹ (kinetic energy 62% Ba and 25% O). The lowest vibration that adds 0.1 or more is at 78 cm⁻¹ (79% Ba and 13% O), and adds 0.43. The polar vibrations' mean frequency, weighted by what each adds and taken over inverse squares, is 119 cm⁻¹.", "The lowest optical vibration's kinetic energy is 56% O, 24% Mg and 14% Ba, and the highest one's 56% O and 43% Si.", "The structure's symmetry forbids piezoelectricity."]}, "run_times": {"this_property": ["r²SCAN DFPT Γ-point phonons, permittivity and Born charges with their ground state (48 atoms, 16 k-points, further k-points of its own for the field's response): 2.8 min on 16 vCPUs (AMD EPYC)."]}}